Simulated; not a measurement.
{"material": "amorphous SiO₂/largely crystalline HfO₂ with an oxide layer of 50% B and 50% V", "family": "dipole layers between amorphous silica and largely crystalline hafnia", "design": {"dopant": "B", "codopant": "V", "share": 50}, "added_cations_1e14_per_cm2": {"B": 3.63, "V": 3.63}, "method": "Learned potentials made this structure. NEP89 quenched the two films, and PET-MAD relaxed them, and then, with every mass set to 25 u, melted the middle of the stack at 5000 K, held it at 3200 K for 4.5 ps, cooled it to 1400 K in 9 ps and then to 100 K, and relaxed it. r²SCAN at 500 eV (PAW, Γ point, dipole correction) then relaxed it for up to 12 steps, towards 0.12 eV/Å. Atoms tagged 0 stayed where the potentials put them, and those tagged 2 moved as one body. The undoped stacks' and crystalline oxides' values were calculated beforehand in the DFT code, with the same PAW files. A threshold shift is the vacuum step of a blank, which is the same stack with a layer of HfO₂, less this stack's.", "check_against_measurements": "This method missed its check: for six elements, differences between mean shifts were 0.32 V off, where 0.25 was allowed and predicting no change gives 0.44. That supports a large change's direction, and not its size. The other quantities are unchecked. No measured shift was compared for B. No measured shift was compared for V.", "limits": "There is no silicon channel, gate metal or fixed charge, and the layer was put at the interface by hand. The potentials have no explicit long-range electrostatics. PET-MAD's energies favour large dipoles more than r²SCAN's do, so it probably exaggerates differences between layers. The slab's free faces can set its gap. The melt's height is fixed by an assumed volume for each oxide, which the added thickness mostly repeats.", "note": "This is one small glass. Its step scatters from glass to glass by 0.6 to 1.2 V, depending on the layer, so only the mean of many is a prediction. A state's shares are as the DFT code divides it among the atoms, and another division would give other shares.", "zero_of_the_shifts": "The blank only adds HfO₂ to HfO₂, which should shift nothing, yet its vacuum step lies 0.26 ± 0.05 V from that of the stack with no layer, for an unknown cause. So the zero of these shifts is unsure by about that much, and those from the blank were mostly more negative than the measured ones. This layer's mean shift is negative from the blank and positive from the stack with no layer, so the calculation doesn't show which way it moves a threshold.", "threshold_shift_of_all_cells_V": {"mean": -0.164, "standard_error": 0.074, "cells": 119, "mean_from_the_stack_with_no_layer": 0.111}, "r2SCAN": {"vacuum_step_hafnia_less_silica_eV": -1.825, "slab_gap_eV": 2.646, "highest_filled_state_shares": {"O": 0.93, "Si": 0.0, "Hf": 0.06, "V": 0.0, "B": 0.0}, "lowest_empty_state_shares": {"O": 0.25, "Si": 0.01, "Hf": 0.04, "V": 0.7, "B": 0.0}, "threshold_shift_V": 0.281, "largest_force_left_eV_per_angstrom": 0.091, "dopants": {"B": {"effective_coordination_number": 2.95, "oxygen_bond_angstrom": 1.365, "share_of_its_oxygens_on_Si": 0.5, "share_of_its_oxygens_on_Hf": 0.5}, "V": {"effective_coordination_number": 3.85, "oxygen_bond_angstrom": 1.712, "share_of_its_oxygens_on_Si": 0.19, "share_of_its_oxygens_on_Hf": 0.75}}, "Si_O_Si_bridges": 41, "oxygens_on_one_Si": 14, "O_O_bonds": 0}, "structure_from_the_learned_potentials": {"cell_angstrom": [10.5, 10.5, 29.0], "elements": "O Si Si Si O O O Si O O O O O O O Si O O Si Si O O Si O O Si O O Si O Si O Si O Si O O O Si O O O O O Si Si O O O Si O O O O Si O O Si O O O O O Si O Si O Si Si Si O O O O O Hf O Hf O O Hf Hf Hf Hf Hf O O O Hf O O O O Hf O Hf O O O O O O O O O O O O O Hf O Hf Hf O Hf Hf O O O O Hf Hf O O O Hf O O Hf O Hf Hf Hf O O O Hf O O O O Hf O O O O O V O O O B V B O O O B O O O O O O V O V B", "tags": "111010100110101011000100100011101000011111101111011010101000010100111010111121111111212121222221221212221222122122211111211122211122221122122121111111111111111111111111", "positions_angstrom": [[4.053, 7.906, 10.938], [7.488, 9.292, 10.32], [2.549, 8.239, 11.392], [6.634, 8.382, 7.492], [8.394, 2.104, 14.506], [3.826, 2.789, 8.806], [8.514, 0.06, 10.32], [9.465, 2.589, 8.259], [0.504, 2.255, 7.796], [8.772, 7.549, 13.078], [1.709, 7.666, 10.093], [0.215, 10.23, 7.753], [8.357, 7.966, 10.491], [9.564, 5.928, 6.072], [6.343, 9.153, 11.476], [0.152, 10.073, 6.118], [2.069, 1.471, 13.047], [4.659, 4.191, 10.781], [8.408, 1.641, 5.823], [4.251, 2.934, 7.267], [5.741, 6.997, 7.493], [5.175, 7.682, 13.293], [5.97, 5.375, 7.414], [7.142, 5.053, 6.351], [7.414, 4.311, 11.164], [5.689, 0.572, 6.085], [8.088, 7.968, 6.948], [10.138, 7.206, 8.382], [3.246, 0.659, 12.292], [0.356, 5.928, 13.818], [6.09, 4.93, 10.448], [8.391, 1.663, 7.457], [3.63, 2.984, 10.383], [6.766, 9.087, 8.934], [2.854, 0.858, 6.13], [1.548, 0.157, 5.458], [4.211, 0.313, 5.415], [0.187, 3.961, 12.104], [0.481, 6.649, 9.692], [0.366, 1.113, 14.672], [6.064, 6.442, 11.045], [10.353, 9.184, 11.598], [2.037, 3.165, 10.585], [4.683, 4.481, 6.968], [9.429, 7.827, 11.67], [5.534, 8.072, 14.804], [2.296, 7.526, 12.872], [9.8, 2.837, 9.886], [3.076, 2.492, 6.205], [9.4, 0.946, 13.951], [0.794, 5.064, 9.544], [6.43, 4.784, 8.85], [10.237, 6.558, 11.137], [9.149, 4.119, 7.863], [10.094, 4.511, 13.502], [2.651, 0.53, 7.74], [4.511, 7.67, 15.985], [9.586, 7.378, 6.849], [9.504, 0.503, 5.424], [8.792, 3.213, 5.424], [6.974, 1.133, 5.234], [3.973, 1.625, 11.212], [6.045, 9.573, 6.579], [5.452, 7.789, 11.698], [5.433, 1.809, 7.121], [8.686, 4.574, 6.369], [0.739, 0.644, 9.979], [10.019, 0.184, 11.017], [0.529, 3.767, 10.525], [1.196, 0.878, 8.374], [9.735, 1.09, 12.342], [10.424, 8.464, 5.952], [1.738, 5.17, 19.566], [2.393, 2.211, 15.251], [4.626, 10.214, 19.299], [6.77, 10.148, 19.67], [10.194, 1.316, 21.951], [2.839, 9.516, 19.783], [4.874, 2.635, 20.214], [8.109, 5.082, 19.583], [6.661, 3.106, 14.997], [2.017, 6.616, 18.113], [8.852, 8.168, 14.914], [10.24, 1.46, 19.008], [6.694, 5.095, 23.339], [5.361, 5.044, 19.746], [4.946, 9.047, 23.704], [8.915, 10.418, 19.576], [4.946, 7.679, 22.234], [10.384, 6.471, 18.448], [3.19, 3.844, 21.754], [6.694, 6.562, 21.945], [10.198, 3.844, 21.757], [10.194, 5.093, 23.342], [3.192, 1.315, 21.948], [10.082, 8.763, 19.57], [4.942, 3.797, 23.704], [1.447, 9.043, 23.705], [5.109, 7.715, 20.192], [10.193, 6.563, 21.949], [6.786, 1.407, 18.968], [1.446, 3.796, 23.716], [1.444, 0.986, 23.766], [8.444, 0.99, 23.765], [1.037, 2.664, 20.063], [8.441, 6.241, 23.763], [6.701, 3.842, 21.756], [4.945, 0.988, 23.758], [5.457, 1.575, 14.996], [4.945, 2.429, 22.233], [6.702, 9.092, 21.75], [6.742, 3.335, 19.535], [1.444, 7.678, 22.231], [1.443, 6.24, 23.763], [8.445, 7.68, 22.231], [6.645, 6.664, 19.508], [3.635, 5.408, 17.827], [9.942, 8.57, 17.557], [6.371, 6.304, 17.546], [1.486, 7.869, 20.055], [10.194, 10.34, 23.337], [4.776, 9.215, 17.307], [1.854, 6.654, 16.043], [5.912, 3.616, 17.62], [3.196, 6.564, 21.949], [6.697, 10.343, 23.335], [10.196, 9.092, 21.75], [3.092, 8.349, 18.148], [10.142, 4.509, 19.689], [8.79, 2.705, 20.027], [1.444, 2.431, 22.24], [8.446, 2.433, 22.238], [3.194, 10.34, 23.335], [8.45, 3.798, 23.715], [1.19, 1.204, 17.478], [1.032, 10.368, 19.593], [3.193, 5.092, 23.34], [6.698, 1.314, 21.946], [3.2, 2.841, 18.02], [4.946, 6.24, 23.766], [8.448, 9.046, 23.707], [3.535, 4.077, 19.602], [3.194, 9.092, 21.748], [9.354, 6.688, 16.25], [0.513, 8.451, 14.655], [8.333, 7.806, 20.123], [10.42, 3.713, 14.888], [5.276, 5.105, 17.067], [3.66, 0.303, 16.833], [7.007, 7.649, 15.176], [5.518, 9.735, 15.18], [9.829, 7.202, 17.365], [9.516, 3.139, 16.386], [7.458, 4.199, 12.522], [10.331, 3.722, 17.856], [4.336, 0.169, 13.392], [5.394, 4.8, 15.431], [5.093, 0.383, 14.498], [2.569, 9.852, 11.617], [8.498, 4.67, 13.303], [6.407, 3.632, 13.151], [9.219, 1.633, 17.113], [8.079, 3.956, 16.321], [8.747, 10.068, 14.42], [1.427, 7.127, 14.412], [6.594, 8.942, 18.125], [2.654, 1.688, 16.916], [1.582, 1.596, 14.312]]}, "structure_after_r2SCAN": {"cell_angstrom": [10.5, 10.5, 29.0], "elements": "O Si Si Si O O O Si O O O O O O O Si O O Si Si O O Si O O Si O O Si O Si O Si O Si O O O Si O O O O O Si Si O O O Si O O O O Si O O Si O O O O O Si O Si O Si Si Si O O O O O Hf O Hf O O Hf Hf Hf Hf Hf O O O Hf O O O O Hf O Hf O O O O O O O O O O O O O Hf O Hf Hf O Hf Hf O O O O Hf Hf O O O Hf O O Hf O Hf Hf Hf O O O Hf O O O O Hf O O O O O V O O O B V B O O O B O O O O O O V O V B", "tags": "111010100110101011000100100011101000011111101111011010101000010100111010111121111111212121222221221212221222122122211111211122211122221122122121111111111111111111111111", "positions_angstrom": [[4.198, 7.711, 10.759], [7.535, 9.273, 10.293], [2.706, 8.144, 11.177], [6.634, 8.382, 7.492], [8.466, 2.097, 14.492], [3.826, 2.789, 8.806], [8.542, 0.053, 10.279], [9.465, 2.589, 8.259], [0.504, 2.255, 7.796], [8.891, 7.562, 12.996], [1.823, 7.588, 9.916], [0.215, 10.23, 7.753], [8.441, 7.97, 10.424], [9.564, 5.928, 6.072], [6.407, 9.081, 11.463], [0.152, 10.073, 6.118], [1.992, 1.17, 12.829], [4.685, 4.196, 10.79], [8.408, 1.641, 5.823], [4.251, 2.934, 7.267], [5.741, 6.997, 7.493], [5.169, 7.568, 13.184], [5.97, 5.375, 7.414], [7.142, 5.053, 6.351], [7.431, 4.128, 11.129], [5.689, 0.572, 6.085], [8.088, 7.968, 6.948], [10.138, 7.206, 8.382], [3.315, 0.548, 12.129], [0.432, 5.932, 13.67], [6.15, 4.857, 10.45], [8.391, 1.663, 7.457], [3.666, 2.99, 10.378], [6.766, 9.087, 8.934], [2.854, 0.858, 6.13], [1.548, 0.157, 5.458], [4.211, 0.313, 5.415], [0.239, 3.945, 12.026], [0.548, 6.606, 9.606], [0.39, 1.117, 14.576], [6.261, 6.351, 11.072], [10.438, 9.207, 11.527], [2.075, 3.148, 10.574], [4.683, 4.481, 6.968], [9.533, 7.841, 11.587], [5.635, 7.946, 14.656], [2.385, 7.501, 12.669], [9.806, 2.819, 9.874], [3.076, 2.492, 6.205], [9.416, 0.915, 13.885], [0.828, 5.018, 9.458], [6.43, 4.784, 8.85], [10.351, 6.575, 11.069], [9.149, 4.119, 7.863], [10.145, 4.524, 13.394], [2.651, 0.53, 7.74], [4.674, 7.508, 15.874], [9.586, 7.378, 6.849], [9.504, 0.503, 5.424], [8.792, 3.213, 5.424], [6.974, 1.133, 5.234], [4.044, 1.631, 11.18], [6.045, 9.573, 6.579], [5.55, 7.686, 11.616], [5.433, 1.809, 7.121], [8.686, 4.574, 6.369], [0.776, 0.668, 9.972], [10.042, 0.196, 10.975], [0.568, 3.74, 10.46], [1.196, 0.878, 8.374], [9.698, 1.095, 12.287], [10.424, 8.464, 5.952], [1.856, 5.104, 19.317], [2.521, 2.089, 14.932], [4.757, 10.148, 19.055], [6.9, 10.133, 19.382], [10.319, 1.24, 21.629], [2.941, 9.49, 19.486], [5.007, 2.57, 19.89], [8.238, 5.001, 19.269], [6.689, 3.022, 15.043], [2.132, 6.576, 17.875], [8.961, 8.14, 14.837], [10.363, 1.413, 18.732], [6.819, 5.019, 23.018], [5.505, 4.948, 19.337], [5.071, 8.971, 23.382], [9.024, 10.353, 19.291], [5.071, 7.603, 21.912], [10.51, 6.345, 18.175], [3.315, 3.769, 21.432], [6.819, 6.487, 21.623], [10.323, 3.769, 21.435], [10.319, 5.018, 23.02], [3.317, 1.24, 21.626], [10.182, 8.714, 19.25], [5.066, 3.722, 23.382], [1.572, 8.968, 23.384], [5.222, 7.608, 19.872], [10.318, 6.488, 21.627], [6.893, 1.35, 18.58], [1.571, 3.721, 23.394], [1.568, 0.911, 23.444], [8.569, 0.914, 23.443], [1.216, 2.584, 19.788], [8.566, 6.166, 23.441], [6.826, 3.767, 21.434], [5.07, 0.912, 23.436], [5.544, 1.448, 14.882], [5.07, 2.353, 21.911], [6.827, 9.016, 21.429], [6.864, 3.265, 19.17], [1.568, 7.603, 21.909], [1.568, 6.164, 23.442], [8.57, 7.605, 21.91], [6.792, 6.596, 19.207], [3.73, 5.38, 17.59], [9.972, 8.414, 17.234], [6.573, 6.223, 17.251], [1.588, 7.818, 19.745], [10.319, 10.265, 23.015], [4.905, 9.142, 17.101], [1.978, 6.642, 15.824], [5.99, 3.53, 17.212], [3.321, 6.489, 21.627], [6.822, 10.268, 23.014], [10.321, 9.017, 21.428], [3.195, 8.311, 17.89], [10.284, 4.445, 19.397], [8.894, 2.618, 19.748], [1.568, 2.356, 21.918], [8.571, 2.357, 21.916], [3.318, 10.264, 23.014], [8.574, 3.723, 23.393], [1.302, 1.151, 17.177], [1.127, 10.306, 19.272], [3.318, 5.017, 23.018], [6.823, 1.239, 21.624], [3.31, 2.802, 17.683], [5.071, 6.165, 23.444], [8.573, 8.971, 23.385], [3.632, 3.99, 19.288], [3.318, 9.016, 21.427], [9.455, 6.484, 15.988], [0.616, 8.45, 14.474], [8.485, 7.718, 19.821], [10.521, 3.694, 14.74], [5.362, 5.129, 16.813], [3.737, 0.208, 16.631], [7.124, 7.576, 14.979], [5.57, 9.609, 15.021], [9.919, 7.02, 17.089], [9.605, 2.994, 16.161], [7.512, 4.098, 12.497], [10.479, 3.527, 17.646], [4.352, 0.081, 13.283], [5.431, 4.827, 15.189], [5.146, 0.278, 14.362], [2.799, 9.759, 11.309], [8.554, 4.665, 13.211], [6.496, 3.542, 13.179], [9.292, 1.488, 16.92], [8.225, 3.889, 16.246], [8.772, 10.046, 14.366], [1.525, 7.126, 14.206], [6.741, 8.867, 17.889], [2.766, 1.612, 16.615], [1.612, 1.468, 14.095]]}, "run_times": ["melt and quench of 2 cells with the learned potential PET-MAD, 64 runs (168 atoms): 3,073 to 8,856 s each on 4 vCPUs (AMD EPYC, Intel Xeon).", "r²SCAN relaxation, 128 runs (168 atoms): 133 to 904 s each on 16 vCPUs (AMD EPYC, Intel Xeon).", "HSE06 single point, 4 runs (168 atoms): 426 to 1,150 s each on 16 vCPUs (AMD EPYC, Intel Xeon)."]}